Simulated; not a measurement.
{"formula": "Cs3AcNp2O9", "space_group": "P-3m1", "property": "orbital make-up of the electronic states", "method": {"name": "r²SCAN+U (U = 1 eV on Np), with Löwdin's projections of the states", "program": "dft", "known_error": "We haven't tested it with a U on an f shell, and without a U another choice of orbitals often changes a share by 10 to 60% of itself, and typically moves a centre by 0.1 eV, or by 0.3 for an early metal's d and 0.7 for a metal's p."}, "notes": ["The DFT code projects the states on free atoms' orbitals, made orthogonal by Löwdin's method, and our own script averages over energy, so counts and shares are approximate.", "A shell's centre is the mean energy of the middle 80% of its filled states, over all its element's atoms, and its marks are the means around their 10% and 90% points. Its count includes its share of the bonds, so a formally empty shell has one too.", "What a shell has below the lowest energy that is counted, as in the 2s bands of N, O and F, is left out, so its count can be short.", "Energies are from the valence-band top, and states are counted down to −12 eV, or −17 for Cs 5p. A shell may have gaps between its marks, so its centre is a mean and needn't be a level. Weight in a distant band can pull a mark far out, and the centre too.", "The U lowers the filled states of the shell that it acts on and raises the empty ones, so these figures depend on its size.", "In reality the 5f states of Np are much changed by spin–orbit coupling and by correlation, which are left out, so their figures are only a rough guide.", "The shares of the highest filled and the lowest empty state are means over any states that are degenerate with them. Those within 0.3 eV can differ, since a flatter band nearby can outweigh that state.", "The rest of the states lies in shells that aren't named, such as most elements' outer s, or in no orbital, as between the atoms. Most metals' empty p shells aren't projected on, so their neighbours' counts and shares take in part of that weight.", "The empty d shell of Cs isn't projected on, so the other atoms' shares take in part of that weight.", "The d shells of Ac and Np are wide enough to take in part of the neighbours' states, so their weight in the filled states can be too high.", "The f shell of Ac is empty in the free atom, so its count is mixed in from other states, and its weight in the filled states depends much on the projection.", "These states are calculated without spin–orbit coupling, which would split Cs 5p.", "The remaining notes are on the crystal's structure and ground state.", "The ground state's moments on neptunium are the spins alone, without the orbital moments that spin–orbit coupling brings. The real moments on neptunium, and their order, may be quite different, or they may vanish.", "With spin–orbit coupling a gap in r²SCAN+U is usually too narrow, so it needn't be nearer the real one than the gap without.", "r²SCAN+U can choose the wrong magnetic order, or give one to a crystal that really has none."], "caution": "The crystal's structure or ground state is in some doubt; see the notes after the results.", "values": {"filled_shells": {"Cs 5p": {"electrons_per_atom": 5.9, "centre_eV": -6.42, "lower_mark_eV": -6.8, "upper_mark_eV": -4.6}, "Ac 6d": {"electrons_per_atom": 1.1, "centre_eV": -2.77, "lower_mark_eV": -6.6, "upper_mark_eV": -0.8}, "Ac 5f": {"electrons_per_atom": 0.5, "centre_eV": -2.14, "lower_mark_eV": -6.5, "upper_mark_eV": -0.5}, "Np 6d": {"electrons_per_atom": 1.7, "centre_eV": -2.85, "lower_mark_eV": -5.6, "upper_mark_eV": -1.9}, "Np 5f": {"electrons_per_atom": 3.5, "centre_eV": -1.35, "lower_mark_eV": -2.4, "upper_mark_eV": -0.4}, "O 2p": {"electrons_per_atom": 4.7, "centre_eV": -1.67, "lower_mark_eV": -3.2, "upper_mark_eV": -0.4}}, "shares_within_0.3_eV_of_the_valence_band_top_percent": {"O 2p": 83, "Np 5f": 6, "Ac 6d": 1, "the rest": 9}, "shares_within_0.3_eV_of_the_conduction_band_bottom_percent": {"Np 5f": 84, "O 2p": 10, "Np 6d": 2, "Ac 6d": 1, "the rest": 2}, "shares_of_the_highest_filled_state_percent": {"O 2p": 82, "Np 5f": 6, "the rest": 11}, "shares_of_the_lowest_empty_state_percent": {"Np 5f": 89, "O 2p": 4, "Np 6d": 3, "Ac 6d": 1, "the rest": 2}}, "structure": {"cell": {"a": 6.328, "c": 7.768}, "sites": [["Cs", "1a", 0, 0, 0], ["Cs", "2d", "1/3", "2/3", 0.336], ["Ac", "1b", 0, 0, 0.5], ["Np", "2d", "1/3", "2/3", 0.8452], ["O", "3e", 0.5, 0, 0], ["O", "6i", 0.1843, 0.8157, 0.6931]], "relaxed_in": "r²SCAN+U (U = 1 eV on Np)", "starting_structure": "a calculated one from the Alexandria database"}, "ground_state": {"method": "r²SCAN+U", "program": "dft", "energy_above_hull_meV_per_atom": 45, "magnetic_order": "antiferromagnetic"}, "notes_on_the_results": {"notes": ["The highest energy at which Cs 5p holds most of the states is −5.96 eV, and the next band begins 2.10 eV above that.", "The remaining notes are on the crystal's structure and ground state.", "The electrons with a U may settle in several states, and this is the lowest that a search found in this cell."]}, "run_times": {"this_property": ["r²SCAN+U single point with density of states (15 atoms, 100 k-points, 700-point k-mesh for the density of states, spin-polarised): 2.3 min on 16 vCPUs (Intel Xeon)."]}}